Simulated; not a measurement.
{"formula": "ThTe2Cl2", "space_group": "C2/m", "property": "relaxed structure and formation energy", "method": {"name": "r²SCAN+rVV10", "program": "our DFT code"}, "notes": ["The values with spin–orbit coupling rest on a further run, with no atom moved. All the others leave it out. In our tests on ThN and ThTe, the coupling raised the formation energy by 0.01 eV per atom in our DFT code, but by 0.06 and 0.03 in VASP.", "The hull is built from a list of measured and predicted phases of these elements, in the same method. Most of those were relaxed by a learned potential and then loosely by DFT, which in a few left the potential's cell as it was.", "In our tests the cohesive energies of Th to Cm missed by up to 1 eV per atom.", "The states at the Fermi level are averaged over about 0.1 eV.", "A label such as Te1 counts that element's sites, in the structure's order.", "The formation energy is relative to fcc Th, trigonal Te and Cl₂ molecules.", "Thorium has no stable isotope, so this crystal is radioactive."], "values": {"formation_energy_eV_per_atom": -1.707, "energy_above_hull_meV_per_atom": 44, "cohesive_energy_eV_per_atom": 4.5, "band_gap_eV": 0.0, "states_at_fermi_level_per_eV_per_atom": 0.19, "unenhanced_sommerfeld_coefficient_mJ_per_K2_per_mol_of_atoms": 0.46, "density_g_per_cm3": 5.82, "volume_Å3_per_atom": 31.84, "magnetic_order": "none", "formation_energy_with_spin_orbit_eV_per_atom": -1.705, "band_gap_with_spin_orbit_eV": 0.0, "states_at_fermi_level_with_spin_orbit_per_eV_per_atom": 0.2, "dimensions_of_bonding": 3, "is_polar": false, "nearest_neighbours_Å": {"Th–Cl": 2.77, "Te–Te": 2.87}, "neighbours": {"Th": "4 Cl (2 at 2.77 and 2 at 2.85 Å) and 4 Te (2 at 3.22 and 2 at 3.23 Å)", "Te1": "2 Te at 2.87 and 3.10 Å and 2 Th at 3.23 Å", "Te2": "2 Te at 2.87 and 3.05 Å and 2 Th at 3.22 Å", "Cl": "2 Th at 2.77 and 2.85 Å (105° apart)"}, "lowest_mixture_of_other_formulas": [{"formula": "ThCl4", "space_group": "I4_1/a", "share_of_atoms": 0.5, "formation_energy_eV_per_atom": -2.589, "structure_is_from": "the Materials Project"}, {"formula": "ThTe3", "space_group": "P2_1/m", "share_of_atoms": 0.4, "formation_energy_eV_per_atom": -1.141, "structure_is_from": "the Materials Project"}, {"formula": "Te", "share_of_atoms": 0.1}], "energy_above_that_mixture_meV_per_atom": 44}, "structure": {"cell": {"a": 7.052, "b": 13.891, "c": 7.117, "beta": 114.04}, "sites": [["Th", "4g", 0, 0.1512, 0], ["Te", "4i", 0.1374, 0, 0.3767], ["Te", "4i", 0.379, 0, 0.1357], ["Cl", "8j", 0.2061, 0.2188, 0.7546]], "relaxed_in": "r²SCAN+rVV10", "before_relaxation": {"source": "a calculated one, made by putting other elements into a structure from the Materials Project or the Crystallography Open Database and relaxing it with the learned potential PET-OMat", "space_group": "C2/m", "cell": {"a": 7.081, "b": 13.994, "c": 7.95, "beta": 111.34}, "sites": [["Th", "4g", 0, 0.1499, 0], ["Te", "4i", 0.1128, 0, 0.3329], ["Te", "4i", 0.3701, 0, 0.1406], ["Cl", "8j", 0.2162, 0.2192, 0.7851]]}}, "notes_on_the_results": {"notes": ["DFT reaches this structure both by itself and after a learned potential has taken the relaxation's first steps. No distortion of lower symmetry was looked for, except any that an order of spins or orbitals brings, so the crystal may be unstable against one.", "Through its 4 Te and 4 Cl, Th shares a face with 1 Th, and edges with 2 Th.", "The crystal's strongest bonds, judged by their lengths, formed layers before its relaxation, and now form a three-dimensional network. A bond that joins them, Te–Te, has shortened from 3.56 to 3.10 Å.", "Another structure of this formula, one built by analogy with a form of ThTe₂I₂, in space group C2/m too, is level with the crystal, and its volume is about 4% larger.", "No moments survive from a start with parallel spins.", "Its electrons could fill whole bands, but these overlap the next by at least 0.77 eV."], "on_the_method": {"known_error": "On compounds with a large volume per atom in our tests, it missed measured formation enthalpies by 0.06 eV per atom and volumes by 1.7% on average. Its competing phases and elements may have used any of our builds. Put on one zero, their energies agreed within 0.13 meV per atom in nine of ten, but about one magnetic run in fifty ended in another state."}}, "run_times": {"relaxation_and_ground_state": ["The learned potential PET-MAD, first guess at the structure, which DFT may not use (10 atoms): 11 s on 4 vCPUs (Intel Xeon).", "Our DFT code, r²SCAN+rVV10 single point, 3 runs (10 atoms): from 14 s (108 k-points, light settings) to 45 s (40 k-points, spin-polarised) on 4 vCPUs (Intel Xeon), summing to 88 s.", "Our DFT code, r²SCAN+rVV10 single point, 3 runs (10 atoms): from 5 s (108 k-points, spin-polarised, light settings) to 9 s (7×7×7 k-mesh) on 16 vCPUs (AMD EPYC), summing to 21 s.", "Our DFT code, r²SCAN+rVV10 relaxation, 6 runs (10 atoms): from 8 s (40 k-points, 7 steps) to 28 s (4×4×4 k-mesh, 20 steps) on 16 vCPUs (AMD EPYC), summing to 1.9 min.", "Our DFT code, r²SCAN+rVV10 single point with band energies, 3 runs (10 atoms, 180 k-points): from 7 s (bands at 30 k-points) to 18 s (bands at 235 k-points) on 16 vCPUs, summing to 42 s.", "Our DFT code, r²SCAN+rVV10 single point with density of states (10 atoms, 4×4×4 k-mesh, 8×8×8 k-mesh for the density of states): 8 s on 16 vCPUs (AMD EPYC).", "Our DFT code, r²SCAN+rVV10+SOC single point with density of states (10 atoms, 4×4×4 k-mesh, 8×8×8 k-mesh for the density of states): 25 s on 16 vCPUs (AMD EPYC).", "Together these used 62 vCPU-minutes."]}}